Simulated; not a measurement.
{"defect": "a vacancy of O", "passivant": "H", "place": "0.6 Å into the Si from interface 2, Si(001) under Si₄O₅N₂", "stack": "Si₄O₅N₂ on Si(001)", "series": ["the passivants of one O vacancy (at O121, a vacancy of O) in a stack of Si₄O₅N₂ on Si(001), by the passivant"], "model": "The clean cell has 236 atoms and is 11.5 × 11.5 Å in the plane. It repeats 18 Å of Si and 11 Å of amorphous Si₄O₅N₂, with no vacuum. In the plane the Si has r²SCAN's lattice constant (a = 5.444 Å). The film is one small, fully bonded network of about 2.4 g/cm³, which stands in for the glass. The channel's atoms with one, two and three bonds to O or N number 4, 4 and 1 at interface 1, and 4, 5 and 3 at interface 2. The cell is one of 48 networks that were annealed by switching bonds under a model of springs, with six H atoms on chosen sorts of site. The learned potential PET-MAD relaxed the lowest, and r²SCAN chose among eight for a low energy, a clean gap, a small field in the channel and a usual density. The cell was aged until 47 anneals and pushes with PET-MAD proposed nothing that r²SCAN put 0.01 eV lower. r²SCAN then relaxed its atoms and its period. A real interface has many local structures, and this is only one.", "method": "Plane-wave PAW DFT in our DFT code, with waves that fade out about a cutoff of 510 eV and end at 561, the one k-point (¼, ¼, ¼) and 0.01 eV of Gaussian smearing. The meta-GGA r²SCAN and the screened hybrid HSE06 each relaxed all the atoms, at a fixed lattice. The learned potential PET-MAD, which knows no charge, relaxed 46 starts of the bare defect and 50 with the passivant, and proposed their forms. Rough neutral single points, and then the relaxed states' orbitals, suggested which charges could be stable with the Fermi level between about -1.6 and 2.7 eV on HSE06's scale below. No charge past ±4 was tried, nor past ±2 in a cell that differs from the clean one only by an O atom or an added H. r²SCAN relaxed the likeliest forms, and any that were built by rule, with the charge +2, +1 or 0 when bare and +1, 0 or −1 with the passivant. In each charge that the bare defect or the passivated one held, it also relaxed any new form among the lowest two that another learned potential found from those forms and 32 or more distortions. For the bare and the passivated defect that search had two rounds, whose starts and forms are counted together, repeats included. The second had more and other distortions, and handed up to twice as many forms to r²SCAN. HSE06 relaxed the lowest of them, and further starts. Each charge's lowest state was then solved again with a free spin and a search for lower electronic states. A charge counts only if it stays at the defect, and its periodic images are removed by this study's own solution of Komsa and Pasquarello's model for layered dielectrics. The single points are only of the charges that HSE06 holds. So small a cell can't show a shallow level. A layer's band edges are calculated apart, in the same functional on a k-mesh, and lined up by the potential at its inner atoms. They are the bulk material's, and lack a thin layer's confinement, though a monolayer's are those of the lone sheet. A crystal's have r²SCAN's shift from spin–orbit coupling, which nothing else has, and a glass's lie in the tails of its bands. No energy has vibrations or temperature.", "known_errors": "Against 10 measured activation energies of H₂'s reaction with dangling bonds and of the H's loss, with zero-point terms, HSE06 was 0.35 eV off on average (16% of their size). That missed our marks, but beat predicting no change between like cases. The others' mean misses were: HISS 0.36 eV (17%), r²SCAN 0.39 eV (18%). At the Si and Ge of a channel, its barriers counted from H₂ in the gas were on average 0.33 eV too low (21%), and its energies to free an H atom 0.48 eV too high (18%). Some of the measured barriers count from H₂ dissolved in the oxide, which could move that first error by 0.1 eV (6%) either way. Those are all in Si, SiGe, SiC or SiO₂, and no other material's, passivant's or step's energy was checked. r²SCAN's anharmonic X–H stretches were on average 2.6% from 12 measured ones, some of them on free surfaces. That failed our check, as it did no better between like cases than predicting no change. Against 10 measured levels of dangling bonds at Si and SiC under SiO₂, HSE06 was 0.58 eV off on average (28% of the gap). That failed our check, as it did no better between like cases than predicting no change. On Si its +1/0 levels were on average 0.31 eV too low (28%), and its 0/−1 levels 0.13 eV too high (12%). On SiC those of a C adatom over a second-layer C, which may not be the measured centre, were 2.01 eV too high (62%). Against 46 measured levels of main-group defects in bulk crystals, placed in the middle of such stacks' channels, HSE06 gave a value for 43, and was 0.13 eV off on average (7% of the gap). That missed our marks, but beat predicting no change between like cases. Against 24 measured levels of transition metals placed likewise, HSE06 was 0.18 eV off on average (13% of the gap). That passed our check. Against 9 measured levels in insulators, which are less surely assigned, HSE06 gave a value for 7, and was 0.54 eV off on average (8% of the insulator's calculated gap), mostly too low. That missed our marks, but beat predicting no change between like cases. Against 36 measured valence offsets at insulators, HSE06 was 0.73 eV off on average (36% of their size), mostly too low. That missed our marks, but beat predicting no change between like cases. HSE06's isotropic hyperfine couplings were a median of 22% from 9 measured ones. That missed our marks, but beat predicting no change between like cases. A 4×4 k-mesh moved r²SCAN's formation energies of seven defects by up to 0.03 eV (about 1%) in a stack on Si that is 12 Å wide, and a Si vacancy's by 0.18 eV (about 5%) in one of 11 Å. The search for forms had one round unless the method says two, and it can miss a lower one, above all in a glass. After one round, a harder search put some charge over 0.1 eV lower in r²SCAN in 18 of 70 random defects, by 0.55 eV on average (19% of those formation energies) and up to 1.3. After two, a third round did so in 8 of 50 others, by 0.47 eV on average (23% of those formation energies) and up to 1.0. A state with fewer than two unpaired electrons had our DFT code's light search for lower electronic states, and its standard one lowered none of 180 such states. In 139 defects, VASP's r²SCAN levels on the same structures differed by 0.02 eV on average (0.8% of the first layer's HSE06 gap). In 73 cases drawn at random, a wider search from another seed found a passivated form over 0.1 eV lower in r²SCAN for 21, by up to 3.44 eV (74% of its binding energy). In 69 cases, VASP's r²SCAN binding energy on the same structures differed by 0.03 eV on average (0.5%).", "notes": ["The lone interstitial: In HSE06's charge +1 it brings the new bonds Si75–H237 and Si84–H237. In HSE06's charge −1 it brings the new bond Si75–H237.", "Bare: In r²SCAN charge 0 lies 0.84 eV lower, by its relaxation alone, once the defect has moved to a site nearby, which isn't counted here.", "Bare: Other charges were tried only in r²SCAN, which gave none that HSE06 took up. This cell can't show a shallow level.", "With the passivant: In r²SCAN charge +1 lies 0.18 eV lower, by its relaxation alone, once the defect has moved to a site nearby, which isn't counted here.", "The interstitial H that some binding energies count from isn't at the named place in every charge. In HSE06 its charge −1 lies 7.4 Å into the Si."], "conventions": "Edges, levels and orbitals count from each functional's own valence edge of Si, where that layer comes nearest to the bare defect, though a lone interstitial inside that layer counts from the edge at its own place. A built-in field makes that edge vary with depth, which moves any energy that changes the charge. A binding energy is what it takes to remove the passivant, and a reaction energy is negative where passivation gives energy off. An energy at an edge or at mid-gap has the Fermi level there in Si, and each defect in its lowest held charge. Atoms keep their numbers in the clean stack, added ones follow those, and z runs across the layers. Each near atom is at its periodic image nearest the defect, so a bond may cross the cell's edge. An IAO charge is an atom's charge in our DFT code's intrinsic atomic orbitals.", "band_edges_eV": {"HSE06": {"Si": {"valence": 0.0, "conduction": 1.13}, "amorphous Si₄O₅N₂": {"valence": -2.21, "conduction": 3.79}}, "HISS": {"Si": {"valence": 0.0, "conduction": 1.41}, "amorphous Si₄O₅N₂": {"valence": -2.55, "conduction": 4.32}}, "TASK": {"Si": {"valence": 0.0, "conduction": 1.0}, "amorphous Si₄O₅N₂": {"valence": -2.14, "conduction": 4.49}}, "r²SCAN": {"Si": {"valence": 0.0, "conduction": 0.76}, "amorphous Si₄O₅N₂": {"valence": -1.81, "conduction": 3.23}}, "G₀W₀ from HSE06, in the bulk crystal, on HSE06's scale, with no like correction to the defect's levels": {"known_error": "G₀W₀'s edges aren't shown to be better than the hybrids'. It has no vertex terms or vibrations, its gap of Si is 1.41 eV, or 26% over the 1.12 measured at room temperature, and a start from r²SCAN made seven crystals' gaps 6 to 15% narrower.", "Si": {"valence": -0.55, "conduction": 0.86}}}, "binding_energy_eV": {"against a free H atom": {"with both in charge 0": {"HSE06": 1.74, "HISS": 1.83, "r²SCAN": 1.91}, "at the valence edge": {"HSE06": 2.35, "HISS": 2.55, "r²SCAN": 2.21}, "at mid-gap": {"HSE06": 1.79, "HISS": 1.85, "r²SCAN": 1.91}, "at the conduction edge": {"HSE06": 1.84, "HISS": 1.88, "r²SCAN": 1.91}}, "against interstitial H, as found at one place 5.5 Å into the Si": {"at the valence edge, where HSE06 gives that the charge +1": {"HSE06": 0.79, "r²SCAN": 0.79}, "at mid-gap, where HSE06 gives that the charge +1": {"HSE06": 0.79, "r²SCAN": 0.87}, "at the conduction edge, where HSE06 gives that the charge −1": {"HSE06": 0.82, "r²SCAN": 0.93}}}, "reaction_energy_at_mid-gap_eV": {"exchanging atoms with H₂ molecules": {"HSE06": 0.48, "HISS": 0.41, "r²SCAN": 0.42}}, "effect on the gap of Si": {"bare, it is neutral across the gap; with the passivant, it has a deep level in the gap": ["HSE06", "HISS", "TASK", "r²SCAN"]}, "lowest_held_charges_as_the_Fermi_level_rises_through_that_gap": {"bare": {"HSE06": ["0"], "HISS": ["0"], "TASK": ["0"], "r²SCAN": ["0"]}, "passivated": {"HSE06": ["+1", "0", "−1"], "HISS": ["+1", "0", "−1"], "TASK": ["+1", "0", "−1"], "r²SCAN": ["+1", "0"]}}, "charge_transition_levels_eV": {"bare": "No deep level was found.", "passivated": {"+1/0": {"HSE06": 0.61, "HISS": 0.72, "TASK": 0.27, "r²SCAN": 0.3}, "0/−1": {"HSE06": 1.03, "HISS": 1.36, "TASK": 0.73, "r²SCAN": 0.76}}}, "agreement_of_the_functionals": {"spread_of_the_binding_energy_at_mid-gap": "0.12 eV, or 7% of HSE06's binding energy", "all_give_the_reaction_with_the_elements_one_sign": true}, "bare_at_mid-gap_in_HSE06": [{"charge": "0", "net_spin_moment_mu_B": 0, "atoms": [{"atom": "Si3", "bonds_angstrom": {"O120": 1.634, "O232": 1.638, "Si2": 2.368, "Si14": 2.383}, "bond_angles_degrees": [83.2, 101.1, 101.3, 109.1, 120.9, 141.5], "iao_charge": 1.0, "iao_charge_in_the_clean_stack": 1.41}, {"atom": "Si14", "bonds_angstrom": {"Si6": 2.31, "Si23": 2.37, "Si3": 2.383, "Si26": 2.4}, "bond_angles_degrees": [91.4, 102.1, 105.5, 114.7, 117.9, 119.0], "iao_charge": -0.06, "iao_charge_in_the_clean_stack": 0.51}], "distances_across_the_defect_angstrom": {"Si3–Si14": 2.38}, "new_bonds_angstrom": {"Si3–Si14": 2.38}, "largest_move_of_a_host_atom_angstrom": {"within 5 Å": 0.24, "beyond": 0.11}, "included_correction_for_periodic_images_eV": 0.0}], "passivated_in_HSE06": [{"charge": "+1", "net_spin_moment_mu_B": 0, "atoms": [{"atom": "H237", "bonds_angstrom": {"Si3": 1.609, "Si14": 1.736}, "bond_angles_degrees": [120.8], "iao_charge": -0.13}, {"atom": "Si3", "bonds_angstrom": {"O232": 1.597, "H237": 1.609, "O120": 1.62, "Si2": 2.331}, "bond_angles_degrees": [91.8, 105.5, 109.6, 111.7, 113.6, 123.7], "iao_charge": 1.18, "iao_charge_in_the_clean_stack": 1.41}, {"atom": "Si14", "bonds_angstrom": {"H237": 1.736, "Si6": 2.337, "Si23": 2.343, "Si26": 2.37}, "bond_angles_degrees": [79.9, 103.8, 109.7, 110.0, 124.0, 125.5], "iao_charge": 0.21, "iao_charge_in_the_clean_stack": 0.51}], "distances_across_the_defect_angstrom": {"Si3–Si14": 2.91}, "new_bonds_angstrom": {"Si3–H237": 1.61, "Si14–H237": 1.74}, "largest_move_of_a_host_atom_angstrom": {"within 5 Å": 0.14, "beyond": 0.06}, "localised_orbitals": [{"eV": 1.02, "spin": "both", "filling": 0.0, "share_on_the_near_atoms": 0.51, "largest_shares": {"Si14": 0.18, "H237": 0.09, "Si3": 0.07, "Si34": 0.04}}], "included_correction_for_periodic_images_eV": 0.08, "near_atoms_angstrom": {"H237": [0.16, -0.03, 0.43], "Si3": [-0.43, 1.47, 0.43], "Si14": [0.55, -0.82, 1.93], "O232": [-0.08, 2.29, -0.89], "O221": [1.86, 0.43, -1.6], "O120": [0.64, 1.95, 1.54], "Si6": [0.24, -2.68, 0.54], "N142": [-1.22, -2.43, -0.4], "N130": [0.68, -1.86, -2.33], "Si2": [-2.74, 1.48, 0.77], "Si153": [1.33, -0.39, -2.93], "Si181": [-1.02, -2.24, -2.14], "Si156": [1.66, -2.79, -1.21], "Si23": [-1.35, -0.49, 3.25], "O228": [-1.94, -1.08, -2.78], "H122": [-3.14, 1.71, -0.63], "Si162": [3.21, 1.24, -1.17], "Si1": [-2.77, -2.5, 0.39], "O217": [0.2, 0.49, -3.71], "Si26": [2.5, -0.45, 3.22]}}, {"charge": "0", "net_spin_moment_mu_B": 1, "atoms": [{"atom": "H237", "bonds_angstrom": {"Si3": 1.471}, "iao_charge": -0.14}, {"atom": "Si3", "bonds_angstrom": {"H237": 1.471, "O232": 1.611, "O120": 1.648, "Si2": 2.32}, "bond_angles_degrees": [101.2, 106.9, 108.5, 109.0, 111.7, 118.8], "iao_charge": 1.09, "iao_charge_in_the_clean_stack": 1.41}, {"atom": "Si14", "bonds_angstrom": {"Si23": 2.314, "Si26": 2.318, "Si6": 2.328}, "bond_angles_degrees": [108.5, 112.2, 124.3], "iao_charge": -0.05, "iao_charge_in_the_clean_stack": 0.51}], "distances_across_the_defect_angstrom": {"Si3–Si14": 3.08}, "new_bonds_angstrom": {"Si3–H237": 1.47}, "largest_move_of_a_host_atom_angstrom": {"within 5 Å": 0.34, "beyond": 0.12}, "hirshfeld_spins": {"Si14": 0.46}, "hyperfine_couplings_MHz": [{"atom": "Si14", "isotope": "Si-29", "isotropic": -229.0, "principal_values": [-364.8, -161.9, -160.3]}, {"atom": "O120", "isotope": "O-17", "isotropic": -61.6, "principal_values": [-71.2, -57.0, -56.7]}, {"atom": "H237", "isotope": "H-1", "isotropic": 32.5, "principal_values": [26.8, 29.7, 41.0]}, {"atom": "Si3", "isotope": "Si-29", "isotropic": -23.4, "principal_values": [-29.2, -20.8, -20.0]}], "localised_orbitals": [{"eV": 0.3, "spin": "up", "filling": 1.0, "share_on_the_near_atoms": 0.59, "largest_shares": {"Si14": 0.36}}], "included_correction_for_periodic_images_eV": 0.0}, {"charge": "−1", "net_spin_moment_mu_B": 0, "atoms": [{"atom": "H237", "bonds_angstrom": {"Si3": 1.494}, "iao_charge": -0.18}, {"atom": "Si3", "bonds_angstrom": {"H237": 1.494, "O232": 1.703, "O120": 1.712, "Si2": 2.36, "Si14": 2.476}, "iao_charge": 0.89, "iao_charge_in_the_clean_stack": 1.41}, {"atom": "Si14", "bonds_angstrom": {"Si23": 2.324, "Si6": 2.326, "Si26": 2.37, "Si3": 2.476}, "bond_angles_degrees": [100.1, 103.9, 104.0, 105.7, 114.8, 125.3], "iao_charge": -0.16, "iao_charge_in_the_clean_stack": 0.51}], "distances_across_the_defect_angstrom": {"Si3–Si14": 2.48}, "new_bonds_angstrom": {"Si3–Si14": 2.48, "Si3–H237": 1.49}, "largest_move_of_a_host_atom_angstrom": {"within 5 Å": 0.61, "beyond": 0.18}, "localised_orbitals": [{"eV": 0.33, "spin": "both", "filling": 1.0, "share_on_the_near_atoms": 0.63, "largest_shares": {"Si14": 0.24, "Si3": 0.09, "O120": 0.07, "Si15": 0.06}}], "included_correction_for_periodic_images_eV": 0.07}], "hydrogen's_vibrations_in_r²SCAN": {"charge": "+1", "harmonic_modes_of_its_H_with_all_other_atoms_held_per_cm": [732, 1001, 1624], "their_zero_point_energy_eV": {"H": 0.208, "D": 0.147}}, "higher_forms_with_the_passivant": {"charge +1": {"r²SCAN": [{"eV_higher": 0.21, "net_spin_moment_mu_B": 0, "new_bonds_angstrom": {"Si2–H237": 1.64, "Si3–Si14": 2.39, "Si3–H237": 1.63}, "broken_bonds_angstrom": {"Si2–Si3": 3.15}}, {"eV_higher": 0.38, "net_spin_moment_mu_B": 0, "new_bonds_angstrom": {"Si3–Si14": 2.39, "N142–H237": 1.03}}, {"eV_higher": 0.52, "net_spin_moment_mu_B": 0, "new_bonds_angstrom": {"Si3–Si14": 2.42, "N142–H237": 1.03}}, {"eV_higher": 0.69, "net_spin_moment_mu_B": 0, "new_bonds_angstrom": {"Si3–Si14": 2.36, "O221–H237": 1.37, "O232–H237": 1.07}}, {"eV_higher": 0.84, "net_spin_moment_mu_B": 0, "new_bonds_angstrom": {"Si3–Si14": 2.42, "O120–H237": 0.98}}, {"eV_higher": 0.9, "net_spin_moment_mu_B": 0, "new_bonds_angstrom": {"Si1–Si6": 2.38, "Si3–H237": 1.61, "Si14–H237": 1.74, "N142–Si156": 1.74}, "broken_bonds_angstrom": {"Si1–N142": 3.25, "Si6–Si156": 3.06}}]}, "charge 0": {"r²SCAN": [{"eV_higher": 0.86, "net_spin_moment_mu_B": 1, "new_bonds_angstrom": {"Si2–H237": 1.56, "Si3–Si14": 2.48, "Si3–H237": 1.72}, "broken_bonds_angstrom": {"Si2–Si3": 3.08}}, {"eV_higher": 1.06, "net_spin_moment_mu_B": 1, "new_bonds_angstrom": {"Si14–H237": 1.51}}]}, "charge −1": {"r²SCAN": [{"eV_higher": 0.83, "net_spin_moment_mu_B": 0, "new_bonds_angstrom": {"Si1–Si6": 2.38, "Si3–Si14": 2.48, "Si3–H237": 1.49, "N142–Si156": 1.74}, "broken_bonds_angstrom": {"Si1–N142": 3.22, "Si6–Si156": 3.05}}, {"eV_higher": 1.12, "net_spin_moment_mu_B": 0, "new_bonds_angstrom": {"Si14–H237": 1.64}}]}}, "run_times": ["r²SCAN relaxation in our DFT code, 45 runs (235 to 237 atoms): 60 to 641 s each on 16 vCPUs (AMD EPYC, AMD EPYC 9755, AMD EPYC 9R45, Intel Xeon, Intel Xeon 6975P-C).", "search of the defect's forms with the learned potential PET-MAD, 6 runs (235 to 237 atoms): 240 to 411 s each on 16 vCPUs (AMD EPYC, Intel Xeon).", "r²SCAN single point with a search for lower states in our DFT code, 5 runs (235 to 237 atoms): 93 to 255 s each on 16 vCPUs (AMD EPYC, Intel Xeon).", "r²SCAN rough single points on the proposed forms in our DFT code, 17 runs (235 to 237 atoms): 59 to 325 s each on 16 vCPUs (AMD EPYC, AMD EPYC 9755, Intel Xeon, Intel Xeon 6975P-C).", "relaxations with a learned potential, and not DFT, 15 runs (235 to 237 atoms): 4 to 13 s each on one shared H100.", "HSE06 relaxation in our DFT code, 4 runs (236 to 237 atoms): 244 to 1,183 s each on 16 vCPUs (AMD EPYC, Intel Xeon).", "HSE06 single point with a search for lower states in our DFT code, 2 runs (235 to 236 atoms): 27 to 29 s each on one H200.", "HSE06 relaxation in our DFT code (235 atoms): 21 s on one H200.", "HISS single point with a search for lower states in our DFT code, 2 runs (235 to 236 atoms): 48 to 49 s each on one H200.", "TASK single point with a search for lower states in our DFT code, 2 runs (235 to 236 atoms): 90 to 177 s each on 16 vCPUs (AMD EPYC, Intel Xeon).", "r²SCAN relaxation in our DFT code, 30 runs (236 atoms): 10 to 24 s each on one H100.", "r²SCAN single point with a search for lower states in our DFT code, 3 runs (236 atoms): 10 to 12 s each on one H100.", "HSE06 relaxation in our DFT code, 3 runs (236 atoms): 15 to 21 s each on one H100.", "HSE06 single point with a search for lower states in our DFT code, 3 runs (236 atoms): 30 to 44 s each on one H100.", "HISS single point with a search for lower states in our DFT code, 3 runs (236 atoms): 43 to 44 s each on one H100.", "TASK single point with a search for lower states in our DFT code, 3 runs (236 atoms): 13 s each on one H100.", "r²SCAN displacements of hydrogen in our DFT code (236 atoms): 196 s on 16 vCPUs (Intel Xeon 6975P-C).", "HSE06 single point with a search for lower states in our DFT code, 3 runs (237 atoms): 713 to 1,080 s each on 32 vCPUs (Intel Xeon)."]}